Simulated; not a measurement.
{"formula": "Mg2ZnBN3", "space_group": "P6_3/mmc", "property": "phonon spectrum", "method": {"name": "harmonic phonons by finite displacements in r²SCAN", "program": "The DFT code for the forces and phonopy 4.13 for the interpolation, with our own scripts for the force constants and sums", "known_error": "In our tests of r²SCAN on insulators without moments, the highest optical frequency at Γ, without any longitudinal shift, was typically 1.3% from the measured one (91 crystals) and the entropy at 298 K 1.2% (62), with nine in ten within about 6 and 4%, but one soft polar mode was 30% too low."}, "notes": ["The force constants are from frozen waves at 4 distinct wavevectors, on a superlattice that is at least 6 Å across.", "The LO–TO splitting is from Born charges and ε∞ found by perturbation theory with r²SCAN.", "On a superlattice under 10 Å across the displacements may be off by 5% or more, since it has few of the long waves on which they rest.", "The sums over the modes are given whether or not the crystal survives to each temperature, and leave out anharmonicity and thermal expansion.", "An instability between the calculated wavevectors could be missed, as could a weak one to a uniform strain.", "The Debye temperature is that of a Debye spectrum with the same mean frequency, and can lie far from the usual one, which rests on the sound waves.", "The dispersion's lines are in the reciprocal axes of the conventional cell, and run from Γ up to the wave that doubles the primitive cell. A point with * is interpolated, which is least sure for the lowest branches, and can make a real mode imaginary. At ζ = 0 the longitudinal modes have their shift for that direction. On a superlattice under 10 Å across, a low mode with * can be off by half or more, as one was in our test of HfVGe.", "The remaining notes are on the crystal's structure and ground state.", "The gap in r²SCAN is typically 20 to 30% too narrow, by our tests."], "structure": {"cell": {"a": 3.444, "c": 16.479}, "sites": [["Mg", "4f", "1/3", "2/3", 0.1228], ["Zn", "2b", 0, 0, 0.25], ["B", "2a", 0, 0, 0], ["N", "2c", "1/3", "2/3", 0.25], ["N", "4e", 0, 0, 0.0811]], "relaxed_in": "r²SCAN", "starting_structure": "a calculated one, made by putting other elements into a structure from the Materials Project or the Crystallography Open Database and relaxing it with the learned potential PET-OMat"}, "values": {"has_imaginary_modes": false, "highest_frequency_cm-1": 1868, "optical_frequencies_at_gamma_cm-1": [42, 42, 102, 102, 120, 120, 129, 138, 138, 146, 146, 172, 197, 312, 390, 396, 396, 396, 396, 410, 435, 435, 435, 435, 475, 475, 475, 475, 508, 561, 614, 614, 614, 614, 628, 1087, 1087, 1802, 1868], "frequencies_at_zone_boundary_cm-1": {"A": [28, 28, 28, 28, 86, 86, 111, 111, 111, 111, 143, 143, 143, 143, 193, 193, 353, 353, 396, 396, 396, 396, 435, 435, 435, 435, 475, 475, 475, 475, 484, 484, 614, 614, 614, 614, 634, 634, 1087, 1087, 1868, 1868], "M": [107, 113, 115, 134, 180, 189, 194, 200, 213, 219, 226, 232, 252, 268, 306, 339, 389, 390, 392, 396, 397, 400, 417, 433, 433, 440, 473, 482, 533, 534, 534, 538, 602, 604, 621, 621, 656, 656, 1067, 1068, 1728, 1728], "L": [110, 110, 124, 124, 188, 188, 194, 194, 216, 216, 228, 228, 260, 260, 323, 323, 390, 390, 396, 396, 397, 397, 428, 428, 433, 433, 478, 478, 534, 534, 536, 536, 603, 603, 621, 621, 656, 656, 1067, 1067, 1728, 1728]}, "dispersion_cm-1": {"(ζ, 0, 0)": {"ζ = 0": [0, 0, 0, 42, 42, 102, 102, 120, 120, 129, 138, 138, 146, 146, 172, 197, 312, 390, 396, 396, 396, 410, 414, 435, 435, 435, 435, 475, 475, 475, 508, 550, 561, 614, 614, 614, 628, 673, 1087, 1087, 1802, 1868], "ζ = 1/4*": [81, 89, 104, 107, 141, 155, 157, 168, 173, 179, 181, 213, 240, 243, 261, 261, 299, 360, 373, 396, 398, 398, 433, 434, 435, 437, 468, 469, 505, 505, 549, 557, 588, 598, 617, 617, 650, 662, 1065, 1070, 1761, 1771], "ζ = 1/2": [107, 113, 115, 134, 180, 189, 194, 200, 213, 219, 226, 232, 252, 268, 306, 339, 389, 390, 392, 396, 397, 400, 417, 433, 433, 440, 473, 482, 533, 534, 534, 538, 602, 604, 621, 621, 656, 656, 1067, 1068, 1728, 1728]}, "(ζ, ζ, 0)": {"ζ = 0": [0, 0, 0, 42, 42, 102, 102, 120, 120, 129, 138, 138, 146, 146, 172, 197, 312, 390, 396, 396, 396, 410, 414, 435, 435, 435, 435, 475, 475, 475, 508, 550, 561, 614, 614, 614, 628, 673, 1087, 1087, 1802, 1868], "ζ = 1/3*": [99, 137, 173, 173, 192, 204, 204, 220, 220, 229, 288, 288, 298, 298, 319, 319, 351, 367, 368, 370, 408, 408, 422, 422, 452, 452, 457, 457, 533, 533, 564, 565, 580, 580, 640, 640, 640, 640, 1070, 1070, 1721, 1721], "ζ = 1/2": [107, 113, 115, 134, 180, 189, 194, 200, 213, 219, 226, 232, 252, 268, 306, 339, 389, 390, 392, 396, 397, 400, 417, 433, 433, 440, 473, 482, 533, 534, 534, 538, 602, 604, 621, 621, 656, 656, 1067, 1068, 1728, 1728]}, "(0, 0, ζ)": {"ζ = 0": [0, 0, 0, 42, 42, 102, 102, 120, 120, 129, 138, 138, 146, 146, 192, 197, 312, 396, 396, 396, 396, 410, 435, 435, 435, 435, 437, 475, 475, 475, 475, 508, 614, 614, 614, 614, 628, 640, 1087, 1087, 1868, 1868], "ζ = 1/4*": [14, 14, 38, 38, 45, 104, 104, 117, 117, 117, 140, 140, 145, 145, 192, 195, 325, 386, 396, 396, 396, 396, 435, 435, 435, 435, 458, 475, 475, 475, 475, 502, 614, 614, 614, 614, 630, 638, 1087, 1087, 1868, 1868], "ζ = 1/2": [28, 28, 28, 28, 86, 86, 111, 111, 111, 111, 143, 143, 143, 143, 193, 193, 353, 353, 396, 396, 396, 396, 435, 435, 435, 435, 475, 475, 475, 475, 484, 484, 614, 614, 614, 614, 634, 634, 1087, 1087, 1868, 1868]}}, "density_of_states": {"bin_width_cm-1": 100, "percent_of_modes": [2, 18, 15, 13, 19, 13, 10, 0, 0, 0, 5, 0, 0, 0, 0, 0, 0, 4, 0]}, "mean_frequency_cm-1": 465, "mean_frequency_by_element_cm-1": {"Mg": 321, "Zn": 179, "B": 780, "N": 550}, "debye_temperature_of_the_mean_frequency_K": 891, "widest_gap_cm-1": 634, "branch_groups": [{"branches": 38, "range_cm-1": [0, 673], "kinetic_energy_percent": {"N": 41, "Mg": 32, "Zn": 16, "B": 12}}, {"branches": 2, "range_cm-1": [1064, 1087], "kinetic_energy_percent": {"N": 99}}, {"branches": 2, "range_cm-1": [1721, 1868], "kinetic_energy_percent": {"B": 73, "N": 27}}], "zero_point_energy_meV_per_atom": 86.4, "vibrational_free_energy_meV_per_atom": {"50 K": 86, "100 K": 85, "200 K": 78, "298 K": 65, "600 K": -9, "1000 K": -159}, "vibrational_entropy_J_per_K_mol_atoms": {"50 K": 0.7, "100 K": 3.3, "200 K": 10.0, "298 K": 16.1, "600 K": 30.0, "1000 K": 41.7}, "isochoric_heat_capacity_J_per_K_mol_atoms": {"50 K": 1.9, "100 K": 6.1, "200 K": 13.3, "298 K": 17.3, "600 K": 22.0, "1000 K": 23.6}, "isochoric_specific_heat_at_298_K_J_per_g_K": 0.728, "mean_on_site_force_constant_N_per_m": {"Mg": 168, "Zn": 163, "B": 594, "N": 336}, "rms_displacement_along_one_axis_at_298_K_Å": {"Mg": 0.081, "Zn": 0.083, "B": 0.082, "N": 0.082}, "rms_displacement_along_one_axis_at_0_K_Å": {"Mg": 0.051, "Zn": 0.042, "B": 0.058, "N": 0.056}, "rms_displacement_by_axis_at_298_K_Å": {"Mg": {"c": 0.074, "perpendicular to c": 0.084}, "Zn": {"c": 0.089, "perpendicular to c": 0.079}, "B": {"c": 0.079, "perpendicular to c": 0.083}, "N": {"c": 0.077, "perpendicular to c": 0.085}}}, "ground_state": {"method": "r²SCAN", "program": "dft", "energy_above_hull_meV_per_atom": 12, "magnetic_order": "none"}, "notes_on_the_results": {"notes": ["The optical frequencies at Γ are without the shift of the longitudinal modes, which takes none above the highest.", "The zone's boundary is listed only where a wave doubles the cell. The softest mode there has 42% of its kinetic energy on Zn, 28% on Mg and 26% on N, and moves the atoms mostly perpendicular to c."]}, "run_times": {"this_property": ["r²SCAN single point (14 atoms, 200 k-points): 12 s on 4 vCPUs (AMD EPYC).", "r²SCAN single point, 29 runs: from 12 s (14 atoms, 200 k-points) to 26 s (28 atoms, 100 k-points) on 16 vCPUs (AMD EPYC), summing to 9.5 min.", "r²SCAN DFPT permittivity and Born charges with their ground state (14 atoms, 162 k-points, 432-point k-mesh for the density and further k-points of its own for the field's response): 49 s on 16 vCPUs (AMD EPYC).", "phonopy, phonon spectrum and thermal properties from given force constants (14 atoms): 3 s on 4 vCPUs (AMD EPYC).", "phonopy, phonon density of states from given force constants (14 atoms): 2 s on 4 vCPUs (AMD EPYC).", "phonopy, phonon dispersion from given force constants (14 atoms): 2 s on 4 vCPUs (AMD EPYC).", "Together these used 2.8 vCPU-hours."]}}